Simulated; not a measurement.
{"formula": "Mn3PtTe8", "space_group": "R-3m", "property": "relaxed structure and formation energy", "method": {"name": "r²SCAN+rVV10", "program": "dft", "known_error": "On layered crystals in our tests, it missed measured formation enthalpies by 0.08 eV per atom and volumes by 1.9% on average. Its competing phases and elements may have used any of our builds. Put on one zero, their energies agreed within 0.13 meV per atom in nine of ten, but about one magnetic run in fifty ended in another state."}, "notes": ["A learned potential took the relaxation's first steps, and DFT finished it. No distortion of lower symmetry was looked for, except any that an order of spins or orbitals brings, so the crystal may be unstable against one.", "The values with spin–orbit coupling rest on a further run, with no atom moved and the spins started along c. All the others leave it out.", "The hull is built from a list of measured and predicted phases of these elements, in the same method. Most of those were relaxed by a learned potential and then loosely by DFT, which in a few left the potential's cell as it was.", "In our tests the cohesive energies of 22 transition metals missed by 0.4 eV per atom on average, and a compound carries its elements' errors in proportion.", "The states at the Fermi level are averaged over about 0.1 eV.", "A label such as Te1 counts that element's sites, in the structure's order.", "The formation energy is relative to antiferromagnetic δ-Mn (lower in r²SCAN+rVV10 than its usual form), fcc Pt and trigonal Te.", "Our list of phases has no other structure of this formula, so none was compared.", "r²SCAN+rVV10 can give a metal moments that are too large, or that the real one lacks, and can choose the wrong order."], "structure": {"cell": {"a": 7.774, "c": 18.574}, "sites": [["Mn", "9d", 0.5, 0, 0.5], ["Pt", "3b", 0, 0, 0.5], ["Te", "6c", 0, 0, 0.2487], ["Te", "18h", 0.168, 0.832, 0.0856]], "relaxed_in": "r²SCAN+rVV10", "before_relaxation": {"source": "a calculated one from the Alexandria database", "space_group": "R-3m", "cell": {"a": 7.75, "c": 19.073}, "sites": [["Mn", "9d", 0.5, 0, 0.5], ["Pt", "3b", 0, 0, 0.5], ["Te", "6c", 0, 0, 0.2463], ["Te", "18h", 0.1652, 0.8348, 0.0877]]}}, "values": {"formation_energy_eV_per_atom": -0.379, "energy_above_hull_meV_per_atom": 36, "cohesive_energy_eV_per_atom": 3.42, "band_gap_eV": 0.0, "states_at_fermi_level_per_eV_per_atom": 0.4, "unenhanced_sommerfeld_coefficient_mJ_per_K2_per_mol_of_atoms": 0.93, "density_g_per_cm3": 7.08, "volume_Å3_per_atom": 27.0, "magnetic_order": "ferromagnetic", "kind_of_order_is_decided_in_this_method": true, "net_moment_μB_per_formula_unit": 9.37, "formation_energy_with_spin_orbit_eV_per_atom": -0.377, "band_gap_with_spin_orbit_eV": 0.0, "states_at_fermi_level_with_spin_orbit_per_eV_per_atom": 0.37, "dimensions_of_bonding": 2, "is_polar": false, "nearest_neighbours_Å": {"Pt–Te": 2.69, "Mn–Te": 2.71}, "neighbours": {"Mn": "6 Te at 2.71 Å [MnTe₆ octahedron]", "Pt": "6 Te at 2.69 Å [PtTe₆ octahedron]", "Te1": "3 Mn at 2.71 Å", "Te2": "1 Pt at 2.69 Å and 2 Mn at 2.71 Å"}, "shortest_distances_of_other_pairs_Å": {"Mn–Mn": 3.89, "Mn–Pt": 3.89}, "lowest_mixture_of_other_formulas": [{"formula": "MnTe2", "space_group": "P-3m1", "share_of_atoms": 0.75, "formation_energy_eV_per_atom": -0.41, "structure_is_by_analogy": true}, {"formula": "PtTe2", "space_group": "P-3m1", "share_of_atoms": 0.25, "formation_energy_eV_per_atom": -0.427, "structure_is_from": "the Materials Project"}], "energy_above_that_mixture_meV_per_atom": 36}, "notes_on_the_results": {"notes": ["Through its 6 Te, Mn shares edges with 4 Mn and 2 Pt. Through its 6 Te, Pt shares edges with 6 Mn.", "The strongest bonds, judged by their lengths, form layers, and the shortest contact between those is Te–Te at 3.87 Å.", "The MnTe₂ in the mixture lies 5 meV per atom below a measured form, which is in space group Pa-3 (COD 1011352)."]}, "run_times": {"relaxation_and_ground_state": ["The learned potential PET-OMat, first guess at the structure, which DFT may not use (12 atoms): 9 s on 4 vCPUs (AMD EPYC).", "r²SCAN+rVV10 single point (12 atoms, 3×3×3 k-mesh, spin-polarised): 15 s on 4 vCPUs (AMD EPYC).", "r²SCAN+rVV10 single point, 10 runs (spin-polarised, light settings): from 8 s (12 atoms, 5×5×5 k-mesh) to 83 s (24 atoms, 108 k-points) on 16 vCPUs (AMD EPYC), summing to 5.9 min.", "r²SCAN+rVV10 relaxation, 7 runs (spin-polarised): from 13 s (12 atoms, 5×5×5 k-mesh, 2 steps) to 77 s (48 atoms, 100 k-points, 4 steps) on 16 vCPUs (AMD EPYC), summing to 4.3 min.", "r²SCAN+rVV10 single point with band energies (12 atoms, 400 k-points, bands at 101 k-points, spin-polarised): 39 s on 16 vCPUs (AMD EPYC).", "r²SCAN+rVV10 single point with density of states (12 atoms, 4×4×4 k-mesh, 8×8×8 k-mesh for the density of states, spin-polarised): 17 s on 16 vCPUs (AMD EPYC).", "r²SCAN+rVV10+SOC single point with density of states (12 atoms, 4×4×4 k-mesh, 8×8×8 k-mesh for the density of states): 48 s on 16 vCPUs (AMD EPYC).", "Together these used 3.2 vCPU-hours."]}}